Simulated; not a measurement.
{"formula": "C2H10GaN", "space_group": "C2/c", "property": "refractive index and optical absorption", "method": {"name": "r²SCAN+rVV10 by independent particles, moved to HSE06's gap, without excitons, local fields, phonons or spin–orbit coupling", "program": "dft", "known_error": "In our tests on three crystals of molecules or rare-gas atoms the refractive index was 6 to 9% too high, partly because their relaxed cells are denser than the measured ones."}, "notes": ["The onsets rest on HSE06's gap, which is too narrow in such crystals, and leave out excitons, which lower a real edge and so take back much of that error, or reverse it. In our two tests, that gap lay 0.3 and 0.4 eV above the measured edge of absorption.", "The remaining notes are on the crystal's structure and ground state.", "In a crystal of molecules, the gap in r²SCAN+rVV10 was typically 35 to 45% narrower than by G₀W₀ in our tests."], "values": {"refractive_index_at_long_wavelengths": 1.62, "electronic_permittivity": 2.61, "refractive_index_at_589_nm": 1.64, "refractive_index_at_589_nm_by_polarisation": {"along b": 1.62, "at 33° from a": 1.64, "at 22° from c": 1.65}, "birefringence_at_long_wavelengths": 0.026, "birefringence_at_589_nm": 0.028, "abbe_number": 42, "onset_of_direct_absorption_at_1_per_μm_eV": 6.51, "onset_above_band_gap_eV": 0.08, "onset_of_direct_absorption_at_10_per_μm_eV": 6.8, "direct_absorption_at_589_nm_per_μm": 0, "efficiency_of_an_ideal_solar_cell_0.5_μm_thick_by_direct_absorption_percent": 0.0}, "structure": {"cell": {"a": 16.448, "b": 6.163, "c": 10.087, "beta": 100.77}, "sites": [["N", "8f", 0.1394, 0.239, 0.0696], ["H", "8f", 0.0312, 0.1577, 0.1394], ["H", "8f", 0.0445, 0.1915, 0.9018], ["H", "8f", 0.0633, 0.4315, 0.171], ["H", "8f", 0.0753, 0.4672, 0.9311], ["H", "8f", 0.1076, 0.2084, 0.5472], ["H", "8f", 0.1182, 0.2182, 0.2683], ["H", "8f", 0.14, 0.2824, 0.8627], ["H", "8f", 0.1885, 0.3421, 0.0969], ["H", "8f", 0.2439, 0.0795, 0.7168], ["H", "8f", 0.2348, 0.0487, 0.4502], ["Ga", "8f", 0.1893, 0.0711, 0.5733], ["C", "8f", 0.0847, 0.2637, 0.1685], ["C", "8f", 0.0972, 0.2996, 0.9327]], "relaxed_in": "r²SCAN+rVV10", "starting_structure": "a measured one from the Crystallography Open Database"}, "ground_state": {"method": "r²SCAN+rVV10", "program": "dft", "energy_above_hull_meV_per_atom": 162, "magnetic_order": "none"}, "notes_on_the_results": {"notes": ["Every transition is moved up by 0.82 eV, which makes the least direct gap 6.44 eV, as in HSE06. That is also its band gap, to within 0.02 eV.", "The transition across r²SCAN+rVV10's least direct gap, at Γ, is weak: its Kane energy 2|p|²/m is 0.17 eV, as a mean over polarisations. The first transition at that point whose mean Kane energy is 1 eV or more lies 0.18 eV higher.", "Some polarisation reaches 1 per μm at 6.48 eV, and at 6.64 eV all of them do, a spread of 0.15 eV. The first polarisation lies along b and the last at 4° from a, 90° apart.", "Up to 13 eV, the mean ε₂, smoothed by 0.1 eV, has peaks of 3.7 at 8.7 eV and 2.4 at 10.8 eV.", "The remaining notes are on the crystal's structure and ground state.", "Its volume ends 8% smaller than in the measured structure from which it began. The calculation leaves out thermal and zero-point expansion."]}, "run_times": {"this_property": ["HSE06 single point with band energies (56 atoms, 15 k-points, bands at 8 k-points): 25 s on 16 vCPUs (AMD EPYC).", "r²SCAN+rVV10 single point with independent-particle optics (56 atoms, 36 k-points, 207 bands, k·p interpolation between the k-points): 31 s on 16 vCPUs (AMD EPYC).", "r²SCAN+rVV10 single point with independent-particle optics (56 atoms, 36 k-points, 1 k-point for the optics, 94 empty bands): 25 s on 16 vCPUs (AMD EPYC).", "Together these used 22 vCPU-minutes."]}}